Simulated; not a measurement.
{"material": "amorphous SiO₂/largely crystalline HfO₂ with an oxide layer of 75% Zr and 25% Pr", "family": "dipole layers between amorphous silica and largely crystalline hafnia", "design": {"dopant": "Pr", "codopant": "Zr", "share": 75}, "added_cations_1e14_per_cm2": {"Pr": 1.81, "Zr": 5.44}, "method": "Learned potentials made this structure. NEP89 quenched the two films, and PET-MAD relaxed them, and then, with every mass set to 25 u, melted the middle of the stack at 5000 K, held it at 3200 K for 4.5 ps, cooled it to 1400 K in 9 ps and then to 100 K, and relaxed it. r²SCAN in our DFT code at 500 eV (PAW, Γ point, dipole correction) then relaxed it for up to 12 steps, towards 0.12 eV/Å. Atoms tagged 0 stayed where the potentials put them, and those tagged 2 moved as one body. The undoped stacks' and crystalline oxides' values were calculated beforehand in our DFT code, with the same PAW files. A threshold shift is the vacuum step of a blank, which is the same stack with a layer of HfO₂, less this stack's. The learned potential is poor for open 4f shells, so it melted La in place of Pr, and only the DFT relaxation tells the two apart. There Pr is trivalent, with its 4f electrons held in the core, so their levels are left out of the gap.", "check_against_measurements": "This method missed its check: for six elements, differences between mean shifts were 0.32 V off, where 0.25 was allowed and predicting no change gives 0.44. That supports a large change's direction, and not its size. The other quantities are unchecked. No measured shift was compared for Pr. No measured shift was compared for Zr.", "limits": "There is no silicon channel, gate metal or fixed charge, and the layer was put at the interface by hand. The potentials have no explicit long-range electrostatics. PET-MAD's energies favour large dipoles more than r²SCAN's do, so it probably exaggerates differences between layers. The slab's free faces can set its gap. The melt's height is fixed by an assumed volume for each oxide, which the added thickness mostly repeats.", "note": "This is one small glass. Its step scatters from glass to glass by 0.6 to 1.2 V, depending on the layer, so only the mean of many is a prediction. A state's shares are as our DFT code divides it among the atoms, and another division would give other shares.", "caution": "Some of these results are doubtful; see the notes after them.", "zero_of_the_shifts": "The blank only adds HfO₂ to HfO₂, which should shift nothing, yet its vacuum step lies 0.26 ± 0.05 V from that of the stack with no layer, for an unknown cause. So the zero of these shifts is unsure by about that much, and those from the blank were mostly more negative than the measured ones.", "threshold_shift_of_all_cells_V": {"mean": -0.261, "standard_error": 0.068, "cells": 128, "mean_from_the_stack_with_no_layer": 0.004}, "r2SCAN": {"vacuum_step_hafnia_less_silica_eV": -0.456, "slab_gap_eV": 4.251, "highest_filled_state_shares": {"Si": 0.0, "O": 0.95, "Hf": 0.05, "Zr": 0.0, "Pr": 0.0}, "lowest_empty_state_shares": {"Si": 0.0, "O": 0.37, "Hf": 0.13, "Zr": 0.48, "Pr": 0.01}, "threshold_shift_V": -1.385, "largest_force_left_eV_per_angstrom": 0.082, "dopants": {"Pr": {"effective_coordination_number": 5.98, "oxygen_bond_angstrom": 2.459, "share_of_its_oxygens_on_Si": 0.46, "share_of_its_oxygens_on_Hf": 0.38}, "Zr": {"effective_coordination_number": 4.78, "oxygen_bond_angstrom": 2.058, "share_of_its_oxygens_on_Si": 0.5, "share_of_its_oxygens_on_Hf": 0.29}}, "Si_O_Si_bridges": 40, "oxygens_on_one_Si": 15, "O_O_bonds": 0}, "structure_from_the_learned_potentials": {"cell_angstrom": [10.5, 10.5, 29.0], "elements": "Si O O O O Si Si O O O Si O Si O O Si Si O Si Si O O O O O O O Si O O Si O O O O O O O Si O Si Si O O Si O Si O O O O Si O O O O Si O O O Si O O Si O O Si O O Si Si Si O O O O Hf O O Hf Hf O O O O O Hf O O O O O Hf O O O Hf O O O O O O Hf O O Hf Hf Hf O O O O O Hf O O Hf Hf Hf O O Hf O O Hf O O O O Hf Hf O O Hf O Hf O Hf Hf O Hf Hf O O O Zr O O Pr O O O O O O Zr O Zr O O Pr O Zr Zr Zr O", "tags": "11111010010010001101010101001101001111001001101010010010000111100101101111211121121112111212112221221111212212122111111222222121212211222212222211111111111111111111111", "positions_angstrom": [[0.297, 0.047, 15.299], [9.776, 0.12, 10.904], [2.986, 5.594, 12.458], [9.02, 6.436, 13.67], [8.578, 4.144, 12.348], [1.683, 9.349, 5.798], [9.17, 6.887, 9.52], [3.358, 4.165, 8.394], [4.925, 0.256, 5.556], [8.548, 8.262, 10.094], [9.61, 0.079, 5.983], [5.833, 0.377, 8.023], [4.68, 2.376, 10.882], [0.012, 7.313, 8.675], [5.95, 8.423, 5.227], [5.747, 9.278, 8.293], [7.144, 1.381, 9.209], [4.805, 3.93, 11.223], [7.364, 8.308, 6.071], [8.123, 0.145, 13.584], [2.105, 6.207, 7.642], [8.962, 3.233, 14.807], [8.967, 1.576, 5.805], [9.64, 10.386, 14.12], [4.511, 8.769, 7.347], [5.342, 8.75, 9.757], [7.072, 8.589, 7.654], [4.584, 9.181, 5.753], [1.776, 0.419, 12.061], [3.597, 8.412, 11.774], [1.116, 0.447, 8.104], [6.162, 2.193, 10.094], [8.209, 4.13, 6.495], [3.106, 8.949, 5.075], [5.526, 6.694, 11.552], [0.271, 4.264, 16.358], [7.537, 10.488, 9.789], [7.844, 9.634, 12.324], [8.014, 2.541, 6.727], [8.266, 6.064, 8.395], [8.473, 9.663, 10.848], [0.682, 6.831, 7.27], [0.907, 7.991, 6.192], [0.776, 8.654, 11.686], [4.503, 7.611, 10.682], [1.533, 2.036, 8.089], [9.439, 5.541, 12.403], [8.243, 2.182, 8.299], [2.068, 3.165, 11.808], [2.145, 10.183, 7.11], [6.48, 2.259, 6.319], [0.822, 10.142, 11.027], [10.131, 0.107, 7.54], [10.202, 5.732, 6.614], [7.064, 10.322, 14.743], [7.892, 6.78, 5.902], [8.597, 5.654, 6.845], [3.987, 2.076, 7.129], [8.492, 9.428, 5.663], [9.354, 6.016, 10.845], [10.459, 2.977, 15.405], [1.606, 5.12, 10.118], [7.903, 1.663, 13.034], [5.31, 1.259, 6.76], [0.48, 10.253, 5.104], [3.642, 1.943, 9.694], [3.064, 2.584, 8.327], [1.383, 10.276, 9.524], [3.702, 6.607, 9.633], [2.675, 5.5, 8.962], [1.819, 4.752, 11.691], [7.972, 3.215, 13.517], [1.912, 5.491, 18.315], [3.787, 2.66, 19.981], [1.964, 9.272, 22.111], [0.212, 2.678, 19.967], [7.32, 9.361, 18.698], [1.966, 0.177, 18.255], [8.962, 9.272, 22.109], [3.544, 9.278, 18.417], [1.901, 6.818, 19.802], [3.714, 8.946, 23.924], [3.801, 4.623, 16.551], [3.827, 3.637, 14.043], [0.245, 0.172, 20.222], [1.96, 1.3, 21.909], [0.231, 4.153, 18.49], [0.185, 7.966, 20.007], [3.687, 5.415, 20.28], [5.463, 4.021, 22.109], [7.151, 2.694, 19.935], [8.964, 4.024, 22.113], [5.432, 6.919, 19.909], [1.985, 2.992, 18.265], [3.713, 1.253, 23.864], [0.212, 6.506, 23.874], [3.715, 10.385, 22.393], [8.928, 0.19, 18.366], [7.214, 6.504, 23.869], [1.964, 4.024, 22.108], [5.457, 3.071, 18.014], [7.136, 0.148, 20.257], [3.851, 0.123, 20.06], [5.483, 1.569, 19.68], [0.216, 3.694, 23.923], [5.512, 8.28, 18.353], [5.463, 7.8, 23.499], [0.212, 10.387, 22.394], [7.243, 4.239, 18.444], [7.212, 3.694, 23.925], [8.915, 3.07, 18.228], [0.212, 8.948, 23.923], [8.961, 1.3, 21.913], [5.865, 0.304, 17.948], [3.633, 4.208, 18.586], [4.144, 9.025, 16.366], [4.845, 6.123, 14.663], [8.956, 1.629, 19.767], [8.991, 6.784, 19.788], [8.962, 7.8, 23.5], [8.964, 6.552, 21.915], [3.715, 6.504, 23.871], [5.463, 2.549, 23.499], [5.461, 1.299, 21.913], [0.213, 1.254, 23.866], [1.98, 1.553, 19.743], [7.211, 8.946, 23.924], [8.966, 8.19, 18.199], [5.461, 6.547, 21.916], [0.154, 5.4, 20.222], [8.963, 2.549, 23.499], [1.962, 7.801, 23.503], [0.024, 9.34, 16.35], [7.235, 5.397, 20.175], [0.214, 5.139, 22.4], [5.464, 9.271, 22.107], [3.714, 5.138, 22.398], [7.214, 1.253, 23.87], [0.212, 9.449, 18.505], [7.214, 5.136, 22.398], [1.962, 6.552, 21.918], [1.963, 2.549, 23.495], [7.214, 10.387, 22.396], [3.713, 3.695, 23.923], [4.712, 1.573, 15.522], [0.526, 5.166, 12.59], [2.146, 8.828, 13.12], [7.054, 7.898, 16.19], [1.897, 8.164, 18.19], [2.222, 5.327, 14.899], [1.619, 7.483, 14.386], [1.764, 0.028, 14.541], [0.02, 1.48, 16.053], [4.373, 1.514, 12.195], [1.185, 3.0, 14.344], [7.274, 7.941, 20.137], [5.561, 6.672, 16.458], [5.338, 5.7, 18.349], [2.641, 1.944, 13.245], [3.642, 7.94, 20.002], [8.986, 5.597, 18.128], [9.173, 7.17, 15.864], [6.478, 3.8, 13.851], [5.198, 3.539, 15.595], [5.518, 10.386, 15.986], [5.006, 5.185, 12.743], [6.708, 4.91, 16.434]]}, "structure_after_r2SCAN": {"cell_angstrom": [10.5, 10.5, 29.0], "elements": "Si O O O O Si Si O O O Si O Si O O Si Si O Si Si O O O O O O O Si O O Si O O O O O O O Si O Si Si O O Si O Si O O O O Si O O O O Si O O O Si O O Si O O Si O O Si Si Si O O O O Hf O O Hf Hf O O O O O Hf O O O O O Hf O O O Hf O O O O O O Hf O O Hf Hf Hf O O O O O Hf O O Hf Hf Hf O O Hf O O Hf O O O O Hf Hf O O Hf O Hf O Hf Hf O Hf Hf O O O Zr O O Pr O O O O O O Zr O Zr O O Pr O Zr Zr Zr O", "tags": "11111010010010001101010101001101001111001001101010010010000111100101101111211121121112111212112221221111212212122111111222222121212211222212222211111111111111111111111", "positions_angstrom": [[0.227, -0.092, 15.127], [9.783, 0.021, 10.919], [2.936, 5.514, 12.369], [8.955, 6.202, 13.516], [8.547, 3.979, 12.09], [1.683, 9.349, 5.798], [9.184, 6.855, 9.501], [3.358, 4.165, 8.394], [4.925, 0.256, 5.556], [8.514, 8.191, 10.071], [9.61, 0.079, 5.983], [5.833, 0.377, 8.023], [4.696, 2.329, 10.805], [0.012, 7.313, 8.675], [5.95, 8.423, 5.227], [5.747, 9.278, 8.293], [7.168, 1.348, 9.193], [4.759, 3.9, 11.067], [7.364, 8.308, 6.071], [8.074, 0.072, 13.441], [2.105, 6.207, 7.642], [8.958, 3.018, 14.519], [8.967, 1.576, 5.805], [9.613, 10.364, 13.911], [4.511, 8.769, 7.347], [5.327, 8.761, 9.758], [7.072, 8.589, 7.654], [4.584, 9.181, 5.753], [1.822, 0.288, 12.032], [3.618, 8.338, 11.817], [1.116, 0.447, 8.104], [6.194, 2.165, 10.068], [8.209, 4.13, 6.495], [3.106, 8.949, 5.075], [5.558, 6.647, 11.455], [0.199, 4.145, 16.056], [7.575, 10.445, 9.73], [7.771, 9.5, 12.248], [8.014, 2.541, 6.727], [8.266, 6.064, 8.395], [8.467, 9.593, 10.806], [0.682, 6.831, 7.27], [0.907, 7.991, 6.192], [0.778, 8.536, 11.613], [4.508, 7.599, 10.671], [1.533, 2.036, 8.089], [9.441, 5.344, 12.267], [8.243, 2.182, 8.299], [2.162, 3.017, 11.712], [2.145, 10.183, 7.11], [6.48, 2.259, 6.319], [0.837, 10.048, 11.01], [10.131, 0.107, 7.54], [10.202, 5.732, 6.614], [7.052, 10.336, 14.655], [7.892, 6.78, 5.902], [8.597, 5.654, 6.845], [3.987, 2.076, 7.129], [8.492, 9.428, 5.663], [9.433, 5.938, 10.767], [10.437, 2.8, 15.159], [1.589, 5.043, 10.068], [7.811, 1.53, 12.766], [5.31, 1.259, 6.76], [0.48, 10.253, 5.104], [3.665, 1.866, 9.635], [3.064, 2.584, 8.327], [1.374, 10.241, 9.505], [3.671, 6.62, 9.629], [2.675, 5.5, 8.962], [1.825, 4.581, 11.61], [7.929, 3.07, 13.262], [1.867, 5.268, 17.959], [3.745, 2.426, 19.633], [1.904, 9.024, 21.757], [0.15, 2.436, 19.629], [7.259, 9.096, 18.274], [1.908, -0.048, 17.915], [8.902, 9.024, 21.755], [3.474, 9.049, 18.073], [1.848, 6.589, 19.461], [3.654, 8.698, 23.569], [3.789, 4.43, 16.277], [3.848, 3.569, 13.83], [0.182, -0.05, 19.885], [1.899, 1.051, 21.555], [0.173, 3.923, 18.187], [0.146, 7.731, 19.719], [3.62, 5.191, 19.935], [5.403, 3.772, 21.755], [7.066, 2.456, 19.568], [8.904, 3.776, 21.758], [5.364, 6.689, 19.575], [1.928, 2.771, 17.932], [3.652, 1.005, 23.509], [0.152, 6.257, 23.52], [3.654, 10.137, 22.039], [8.847, -0.04, 18.03], [7.153, 6.256, 23.515], [1.904, 3.776, 21.754], [5.402, 2.788, 17.604], [7.04, -0.113, 19.867], [3.778, -0.117, 19.718], [5.419, 1.303, 19.329], [0.156, 3.446, 23.568], [5.416, 8.003, 17.971], [5.402, 7.551, 23.145], [0.152, 10.139, 22.04], [7.194, 4.017, 18.113], [7.152, 3.446, 23.57], [8.866, 2.846, 17.897], [0.152, 8.699, 23.568], [8.9, 1.052, 21.558], [5.691, 0.045, 17.577], [3.577, 3.978, 18.27], [4.066, 8.786, 15.99], [4.769, 6.084, 14.459], [8.879, 1.392, 19.417], [8.935, 6.559, 19.467], [8.902, 7.552, 23.146], [8.904, 6.303, 21.561], [3.654, 6.256, 23.517], [5.402, 2.3, 23.145], [5.4, 1.051, 21.559], [0.152, 1.006, 23.512], [1.924, 1.324, 19.4], [7.151, 8.697, 23.57], [8.955, 7.965, 17.922], [5.4, 6.299, 21.562], [0.104, 5.162, 19.876], [8.903, 2.3, 23.144], [1.902, 7.553, 23.149], [-0.101, 9.159, 16.1], [7.212, 5.158, 19.846], [0.153, 4.891, 22.046], [5.404, 9.022, 21.753], [3.654, 4.889, 22.044], [7.154, 1.004, 23.516], [0.152, 9.218, 18.228], [7.153, 4.888, 22.043], [1.902, 6.303, 21.564], [1.903, 2.3, 23.141], [7.154, 10.138, 22.042], [3.653, 3.446, 23.569], [4.401, 1.362, 15.069], [0.5, 4.902, 12.514], [2.073, 8.605, 13.118], [7.119, 7.717, 15.98], [1.821, 7.935, 17.85], [2.179, 5.11, 14.728], [1.352, 7.259, 14.318], [1.719, -0.215, 14.462], [-0.016, 1.341, 15.89], [4.469, 1.421, 12.097], [1.239, 2.798, 14.201], [7.197, 7.711, 19.742], [5.602, 6.521, 16.208], [5.334, 5.425, 18.063], [2.762, 1.769, 13.187], [3.579, 7.718, 19.649], [8.933, 5.382, 17.794], [9.306, 6.932, 15.654], [6.456, 3.671, 13.632], [5.167, 3.32, 15.374], [5.325, 10.241, 15.618], [4.994, 5.122, 12.606], [6.669, 4.686, 16.137]]}, "notes_on_the_results": {"known_limit": "Where our DFT code holds a lanthanide's 4f shell in the core, it uses pslibrary's PAW files with an added f projector. That projector was set by agreement with VASP, so a repeat in VASP isn't wholly independent. "}, "run_times": ["melt and quench of 2 cells with the learned potential PET-MAD, 64 runs (167 atoms): 2,138 to 7,939 s each on 4 vCPUs (AMD EPYC, Intel Xeon).", "r²SCAN relaxation in our DFT code, 128 runs (167 atoms): 136 to 1,283 s each on 16 vCPUs (AMD EPYC, Intel Xeon).", "HSE06 single point in our DFT code, 4 runs (167 atoms): 531 to 1,352 s each on 16 vCPUs (AMD EPYC, Intel Xeon)."]}